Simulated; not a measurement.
{"formula": "Ni6Cu5As", "space_group": "Immm", "property": "relaxed structure and formation energy", "method": {"name": "r²SCAN", "program": "dft", "known_error": "On alloys and other crystals with few anions or none in our tests, it missed measured formation enthalpies by 0.05 eV per atom and volumes by 1.5% on average. Its competing phases and elements may have used any of our builds. Put on one zero, their energies agreed within 0.13 meV per atom in nine of ten, but about one magnetic run in fifty ended in another state."}, "notes": ["A learned potential took the relaxation's first steps, and DFT finished it. No distortion of lower symmetry was looked for, except any that an order of spins or orbitals brings, so the crystal may be unstable against one.", "The hull is built from a list of measured and predicted phases of these elements, in the same method. Most of those were relaxed by a learned potential and then loosely by DFT, which in a few left the potential's cell as it was.", "In our tests the cohesive energies of 22 transition metals missed by 0.4 eV per atom on average, and a compound carries its elements' errors in proportion.", "The states at the Fermi level are averaged over about 0.1 eV.", "A label such as Ni1 counts that element's sites, in the structure's order.", "The formation energy is relative to ferromagnetic fcc Ni, fcc Cu and black As (not its usual form).", "Our list of phases has no other structure of this formula, so none was compared."], "values": {"formation_energy_eV_per_atom": -0.02, "energy_above_hull_meV_per_atom": 43, "cohesive_energy_eV_per_atom": 4.21, "band_gap_eV": 0.0, "states_at_fermi_level_per_eV_per_atom": 0.44, "unenhanced_sommerfeld_coefficient_mJ_per_K2_per_mol_of_atoms": 1.04, "density_g_per_cm3": 9.29, "volume_Å3_per_atom": 11.1, "magnetic_order": "none", "dimensions_of_bonding": 3, "is_polar": false, "nearest_neighbours_Å": {"Ni–As": 2.37, "Ni–Cu": 2.38}, "neighbours": {"Ni1": "2 As at 2.38 Å, 6 Cu (2 at 2.48, 2 at 2.52 and 2 at 2.56 Å) and 4 Ni at 2.60 Å", "Ni2": "1 As at 2.37 Å, 7 Cu at 2.38 to 2.52 Å and 4 Ni (2 at 2.60 and 2 at 2.69 Å)", "Cu1": "8 Ni (4 at 2.47 and 4 at 2.56 Å) and 4 Cu at 2.57 Å [cuboctahedron]", "Cu2": "8 Ni (2 at 2.48, 2 at 2.49 and 4 at 2.52 Å) and 4 Cu (2 at 2.55 and 2 at 2.57 Å) [cuboctahedron]", "Cu3": "8 Ni (2 at 2.38, 4 at 2.43 and 2 at 2.52 Å), 2 Cu at 2.55 Å and 2 As at 2.77 Å", "As": "8 Ni (4 at 2.37 and 4 at 2.38 Å) and 4 Cu at 2.77 Å"}, "lowest_mixture_of_other_formulas": [{"formula": "Cu", "share_of_atoms": 0.417}, {"formula": "Ni", "share_of_atoms": 0.3}, {"formula": "Ni12As5", "space_group": "I4/m", "share_of_atoms": 0.283, "formation_energy_eV_per_atom": -0.224, "structure_is_by_analogy": true}], "energy_above_that_mixture_meV_per_atom": 43}, "structure": {"cell": {"a": 3.747, "b": 6.424, "c": 11.066}, "sites": [["Ni", "4g", 0, 0.2714, 0], ["Ni", "8l", 0, 0.238, 0.3369], ["Cu", "2b", 0, 0.5, 0.5], ["Cu", "4i", 0, 0, 0.1589], ["Cu", "4j", 0.5, 0, 0.3152], ["As", "2c", 0.5, 0.5, 0]], "relaxed_in": "r²SCAN", "before_relaxation": {"source": "a calculated one from the Alexandria database", "space_group": "Immm", "cell": {"a": 3.78, "b": 6.562, "c": 11.155}, "sites": [["Ni", "4g", 0, 0.272, 0], ["Ni", "8l", 0, 0.2378, 0.3368], ["Cu", "2b", 0, 0.5, 0.5], ["Cu", "4i", 0, 0, 0.1586], ["Cu", "4j", 0.5, 0, 0.3152], ["As", "2c", 0.5, 0.5, 0]]}}, "notes_on_the_results": {"notes": ["The relaxed crystal is itself among the listed phases, one from Alexandria.", "No lower state came from starting with parallel spins."]}, "run_times": {"relaxation_and_ground_state": ["The learned potential PET-OMat, first guess at the structure, which DFT may not use (12 atoms): 10 s on 4 vCPUs (AMD EPYC).", "r²SCAN single point, 4 runs (12 atoms): from 22 s (240 k-points, light settings) to 34 s (240 k-points, spin-polarised, light settings) on 4 vCPUs (Intel Xeon), summing to 1.9 min.", "r²SCAN single point (12 atoms, 800 k-points): 15 s on 16 vCPUs (Intel Xeon).", "r²SCAN relaxation (12 atoms, 300 k-points, 7 steps): 8 s on 16 vCPUs (AMD EPYC).", "r²SCAN single point with band energies (12 atoms, 324 k-points, bands at 281 k-points): 10 s on 16 vCPUs (AMD EPYC).", "Together these used 17 vCPU-minutes."]}}